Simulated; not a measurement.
{"formula": "LaSn", "space_group": "Cmcm", "property": "electron–phonon coupling and superconductivity", "method": {"name": "Harmonic phonons and their coupling to the electrons by linear response in PBEsol, with spin–orbit coupling, and then the isotropic Eliashberg equations, with an assumed μ* of 0.13, the conventional value (arXiv:cond-mat/9604124), which we take at the phonons' root mean square energy", "program": "dft", "known_error": "In our tests on 11 heavy superconductors it gave 0.4 to 3.4 times the measured transition temperatures, and typically 0.8 times."}, "notes": ["The mesh of phonons stands for a supercell 12 Å wide. The electrons' smearing of 0.4 eV, with which the phonons were calculated, can hide a weak charge-density wave. For the sums over the Fermi surface, the phonons and their coupling were interpolated onto a much denser mesh.", "A transition temperature of zero means that none was found down to 0.1 K.", "It's in PBEsol since we don't run r²SCAN's linear response with spin–orbit coupling."], "caution": "Some of these results are doubtful; see the notes after them.", "structure": {"cell": {"a": 4.839, "b": 12.006, "c": 4.446}, "sites": [["La", "4c", 0, 0.1361, 0.25], ["Sn", "4c", 0, 0.4136, 0.25]], "relaxed_in": "r²SCAN", "starting_structure": "a calculated one from the Materials Project"}, "values": {"electron_phonon_coupling_lambda": 0.3, "lambda_by_the_element_that_moves": {"La": 0.15, "Sn": 0.15}, "three_lowest_branches_share_of_lambda_percent": 39, "most_strongly_coupled_share_of_the_zone_that_gives_half_of_lambda_percent": 37, "superconducting_temperature_K": 0.0, "superconducting_temperature_at_other_mu_star_K": {"0.10": 0, "0.16": 0}, "superconducting_temperature_anisotropic_K": 0.0, "sommerfeld_coefficient_with_phonon_enhancement_mJ_per_K2_per_mol_of_formula_units": 4.8, "states_of_both_spins_at_fermi_level_per_eV_per_atom": 0.78, "plasma_energy_eV": 2.9, "root_mean_square_fermi_speed_1e6_m_per_s": 0.35, "coupling_weighted_logarithmic_mean_phonon_energy_meV": 11, "coupling_weighted_root_mean_square_phonon_energy_meV": 12, "lambda_times_mean_square_phonon_energy_meV2": 45, "phonon_energy_below_which_half_of_lambda_lies_meV": 11, "highest_phonon_energy_meV": 18}, "ground_state": {"method": "r²SCAN", "program": "dft", "energy_above_hull_meV_per_atom": 0, "magnetic_order": "none"}, "notes_on_the_results": {"notes": ["The values aren't for the structure given, but for the one to which it relaxes again in PBEsol without spin–orbit coupling, where its volume is 4.2% smaller.", "With an eighth of the points on the mesh for the Fermi surface, λ comes out within 1%. The full mesh's density of states is within 3% of the converged one. The phonons' own mesh wasn't refined. The phonons were calculated directly at none of the wavevectors that would double the primitive cell, so an instability there could be missed."]}, "run_times": {"this_property": ["PBEsol single point (4 atoms, 80 k-points): 4 s on 4 vCPUs (Intel Xeon).", "PBEsol relaxation (4 atoms, 336 k-points, 6 steps): 15 s on 4 vCPUs (Intel Xeon).", "PBEsol relaxation (4 atoms, 1,760 k-points, 4 steps): 10 s on 16 vCPUs (Intel Xeon).", "PBEsol+SOC DFPT electron–phonon coupling with its ground state, Boltzmann resistivity and Eliashberg equations (4 atoms, 405 k-points, 15-point q-mesh, 7,680-point fine k- and q-mesh): 42 min on 60 vCPUs (Intel Xeon).", "Together these used 42 vCPU-hours."]}}